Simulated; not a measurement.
{"formula": "Te2O3F2", "space_group": "P-1", "property": "point defect", "of": {"defect": "F vacancy", "site": ["F", "2i", 0.3897, 0.8019, 0.5224]}, "method": {"name": "r²SCAN+rVV10 supercell at one k-point, searched from several starting structures in PBEsol, corrected for its size, and set against HSE06's band edges", "program": "VASP 6.6.1, with our DFT code for the band edges and the permittivity, and pydefect 0.10.1 for the correction", "known_error": "Seven anion vacancies' levels were 0.6 eV from measured ones on average; formation energies were 0.5 eV off for Schottky and Frenkel pairs, nearly all in halides, and a like calculation of neutral oxygen vacancies was 0.8 eV off."}, "notes": ["The remaining notes are on the crystal's structure and ground state.", "The gap in r²SCAN+rVV10 is typically 20 to 30% too narrow, by our tests."], "caution": "Some of these results are doubtful; see the notes after them.", "structure": {"cell": {"a": 5.073, "b": 6.225, "c": 6.821, "alpha": 98.32, "beta": 110.6, "gamma": 92.58}, "sites": [["Te", "2i", 0.1189, 0.4026, 0.2151], ["Te", "2i", 0.364, 0.0279, 0.7552], ["O", "2i", 0.0104, 0.8726, 0.7044], ["O", "2i", 0.14, 0.6838, 0.0665], ["O", "2i", 0.3874, 0.1504, 0.0699], ["F", "2i", 0.1762, 0.4606, 0.708], ["F", "2i", 0.3897, 0.8019, 0.5224]], "relaxed_in": "r²SCAN+rVV10", "starting_structure": "a calculated one from the Materials Project"}, "values": {"host_band_gap_eV": 4.66, "stable_charges": [1, -1], "further_charges_may_be_stable": true, "transition_levels": [{"charges": "+1/-1", "above_valence_band_eV": 2.86, "below_conduction_band_eV": 1.8}], "formation_energy_with_fermi_level_at_valence_band_top_eV": {"+1": -1.6, "0": 1.37, "-1": 4.11}, "formation_energy_with_fermi_level_in_mid_gap_eV": 0.72, "growth_for_these_energies": {"favours_the_defect": "most", "chemical_potentials_from_elements_at_0_K_eV": {"F": -2.96}, "in_equilibrium_with": ["elemental Te", "solid TeO₂ from the Materials Project"]}, "opposite_growth": {"chemical_potentials_from_elements_at_0_K_eV": {"F": -2.53}, "in_equilibrium_with": ["O₂ gas at 1000 K and 1 bar", "solid TeOF₂ from the Materials Project"], "adds_to_formation_energy_eV": 0.43}, "capture_of_a_carrier": {"charge_before": -1, "captures": "hole", "zero_phonon_line_eV": 2.74, "relaxation_energy_eV": 0.93, "mean_phonon_energy_meV": 48, "huang_rhys_factor": null, "classical_barrier_to_nonradiative_capture_eV": 0.88, "emission_peak_if_radiative_eV": 1.81, "emission_width_at_300_K_eV": 0.58}}, "ground_state": {"method": "r²SCAN+rVV10", "program": "our DFT code", "energy_above_hull_meV_per_atom": 0, "magnetic_order": "none"}, "notes_on_the_results": {"notes": ["Charges from +1 to −1 were calculated, in a supercell of 70 atoms whose images lie 9.9 Å apart. There, at one mean-value k-point, away from Γ, VASP relaxed six defect structures with PBEsol, and then, with r²SCAN+rVV10, the best at each charge that the defect held. A relaxation stops, often at its first step in the second functional, once it is predicted to gain under 4 meV more in the first or 8 meV in the second, and that gain is counted. One that runs out of steps may have up to 50 meV left. The size correction (after Kumagai and Oba) uses a static permittivity of 8 to 21 by axis. Of two sites it is on the one that is lowest at a charge of +1, by 0.17 eV in PBEsol. Its other charges were started only there, and on another site its levels may differ.", "Aligned by the mean electrostatic potential, HSE06's valence-band top lies 0.54 eV below r²SCAN+rVV10's, and its conduction-band bottom 0.32 eV above r²SCAN+rVV10's, whose gap is 3.80 eV with the supercell's settings. These values leave out spin–orbit coupling, which narrows the ground state's gap by 0.06 eV. Unless it is said below, a deep level stays put while those edges move, so its depth changes by that edge's shift.", "The level (+1/−1) takes more than one electron at once (negative U), and there the charge 0 lies 0.12 eV higher.", "At a charge of +1, its nearest Te (at first 2.01 Å away) moves about 0.3 Å outwards. At a charge of −1, its nearest Te (at first 2.01 Å away) moves about 0.6 Å inwards.", "At a charge of −1 the defect can capture a hole from the valence-band top, which frees 2.74 eV. The atoms then move, by 6.0 amu^½ Å in mass-weighted distance, and give 0.93 eV to phonons, so the emission peaks at 1.81 eV. Of that relaxation, 0.33 eV is the correction for the cell's size, mostly for the ions' polarisation beyond it. The motion and its forces are only those within the cell. By the forces that set off that motion, the phonons' mean energy is 48 meV, and so the Huang–Rhys factor is 20. That makes the band 0.50 eV wide at half its height in the cold, and 0.58 eV at 300 K. The two states' parabolas cross 0.88 eV up, which is the classical barrier to capture without light. Any error in HSE06's gap passes into these energies. This capture is at the level (0/−1), 2.74 eV above the valence-band top and 1.92 eV below the conduction-band bottom. That isn't among the levels above, since the state at a charge of 0 misses being stable by 0.12 eV where it comes nearest. In that state, with one unpaired electron and 61% of the atoms' spin on one Te, its nearest Te (at first 2.01 Å away) moves about 0.1 Å inwards. Stiff modes rule the phonons' mean energy, and far softer ones the atoms' motion, so that Huang–Rhys factor can't be trusted. The hole is taken from its band's edge, though by this method it first traps itself in this crystal, by 0.60 eV, which would lower the zero-phonon line by as much. In our tests in GaN, this method's emission peaks were 0.15 to 0.9 eV too low.", "With the Fermi level at the conduction-band bottom, O on F's site and a distant vacancy of O together cost 3.3 eV less, so there this vacancy may turn into such a pair.", "F₂ and O₂ are taken as no richer than at 1000 K and 1 bar, and all else is at 0 K. With the Fermi level less than 1.60 eV above the valence-band top, or less than 0.55 eV below the conduction-band bottom, its energy is below zero, so it would form until it had pushed the Fermi level back.", "HSE06 often makes so wide a gap too narrow, by a few tenths of an eV or, in the widest, by over 2 eV, so levels may lie further from one edge or both than is given, and one just inside the true gap may be missed. The edges' error also passes into the formation energies of charged states, and of those with a shallow or localised carrier."]}, "run_times": {"this_property": ["Our DFT code, r²SCAN single point (14 atoms, 48 k-points): 10 s on 4 vCPUs (AMD EPYC).", "Our DFT code, r²SCAN single point (14 atoms, 210 k-points): 9 s on 16 vCPUs (AMD EPYC).", "Our DFT code, r²SCAN single point with band energies, 2 runs (14 atoms): 8 s (112 k-points, bands at 4 k-points) and 11 s (48 k-points, bands at 179 k-points) on 16 vCPUs (AMD EPYC).", "Our DFT code, r²SCAN single point with band energies, 2 runs (14 atoms, 48 k-points): 11 s (bands at 15 k-points) and 12 s (bands at 38 k-points) on 4 vCPUs (AMD EPYC).", "Our DFT code, HSE06 single point with band energies (14 atoms, 36 k-points, bands at 6 k-points): 83 s on 16 vCPUs (AMD EPYC).", "Our DFT code, r²SCAN DFPT Γ-point phonons, permittivity and Born charges with their ground state (14 atoms, 48 k-points, further k-points of its own for the field's response): 34 s on 16 vCPUs (AMD EPYC).", "pydefect, finite-size charge corrections, 6 runs: 2 to 3 s each on 4 vCPUs (AMD EPYC), summing to 16 s.", "Its runs, timed or not, include those on the perfect crystal, and any on an element, but not those behind its hull of competing phases."]}}